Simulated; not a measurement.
{"formula": "C16H19NO4", "space_group": "P2_1", "property": "relaxed structure and formation energy", "method": {"name": "r²SCAN+rVV10", "program": "dft", "known_error": "On molecular and organic crystals with hydrogen in our tests, none with a Hubbard U, it put 14 formation energies 0.1 eV per atom below their measured enthalpies, and made volumes 5% too small, on average. Its competing phases and elements may have used any of our builds. Put on one zero, their energies agreed within 0.13 meV per atom in nine of ten, but about one magnetic run in fifty ended in another state."}, "notes": ["The hull is built from a list of measured and predicted phases of these elements, in the same method. Most of those were relaxed by a learned potential and then loosely by DFT, which in a few left the potential's cell as it was.", "The formation energy leaves out zero-point energy, which matters with so much hydrogen.", "The cohesive energy is relative to free atoms, and not to free molecules.", "An organic compound can lie far above the hull and still keep, since its bonds change only over high barriers.", "The groups are judged by their atoms' distances, and leave out bonds to metals.", "A label such as C1 counts that element's sites, in the structure's order.", "The formation energy is relative to graphite, H₂ molecules, O₂ molecules and N₂ molecules.", "Our list of phases has no other structure of this formula, so none was compared.", "In a crystal of molecules, the gap in r²SCAN+rVV10 was typically 35 to 45% narrower than by G₀W₀ in our tests."], "values": {"formation_energy_eV_per_atom": -0.199, "energy_above_hull_meV_per_atom": 224, "cohesive_energy_eV_per_atom": 4.8, "band_gap_eV": 3.0, "gap_is_direct": true, "least_direct_gap_eV": 3.0, "density_g_per_cm3": 1.35, "volume_Å3_per_atom": 8.9, "magnetic_order": "none", "covalent_groups_of_non_metals_per_formula_unit": {"C16H19NO4": 1}, "dimensions_of_bonding": 0, "is_polar": true, "nearest_neighbours_Å": {"H–O": 0.99, "C–H": 1.08, "C–O": 1.22, "C–N": 1.29, "C–C": 1.35}, "neighbours": {"C1": "1 H at 1.09 Å, 1 O at 1.47 Å and 2 C at 1.48 and 1.55 Å", "C2": "1 H at 1.08 Å and 2 C at 1.36 and 1.43 Å (C–C–C 107°)", "C3, C7 and C12": "2 H at 1.09 to 1.10 Å (105 to 107° apart) and 2 C at 1.50 to 1.53 Å (C–C–C 109 to 115°)", "C4, C10 and C14": "3 C at 1.35 to 1.51 Å", "C5": "4 C (1 at 1.51, 2 at 1.53 and 1 at 1.55 Å)", "C6": "1 H at 1.08 Å, 1 O at 1.35 Å and 1 C at 1.36 Å (O–C–C 110°)", "C8, C15 and C16": "3 H at 1.08 to 1.10 Å and 1 C at 1.49 to 1.53 Å", "C9": "1 O at 1.37 Å and 2 C at 1.37 and 1.45 Å", "C11": "2 O at 1.22 and 1.35 Å and 1 C at 1.45 Å", "C13": "1 N at 1.29 Å and 2 C at 1.45 and 1.49 Å", "H1, H2, H3, H4, H5, H6, H7, H8, H9, H10, H11, H12, H14, H15, H16, H17, H18 and H19": "1 C at 1.08 to 1.10 Å", "H13": "1 O at 0.99 Å, facing 1 O at 1.70 Å (O–H···O 164°)", "O1 and O2": "2 C at 1.35 to 1.47 Å (108 to 110° apart)", "O3": "1 C at 1.22 Å", "O4": "1 H at 0.99 Å and 1 N at 1.38 Å", "N": "1 C at 1.29 Å and 1 O at 1.38 Å (C–N–O 111°)"}, "lowest_mixture_of_other_formulas": [{"formula": "C", "share_of_atoms": 0.35}, {"formula": "CH4", "space_group": "I-43m", "share_of_atoms": 0.25, "formation_energy_eV_per_atom": -0.258, "structure_is_from": "the Materials Project"}, {"formula": "H2O", "space_group": "R-3", "share_of_atoms": 0.225, "formation_energy_eV_per_atom": -1.067, "structure_is_from": "the Materials Project"}, {"formula": "NH3·H2O", "space_group": "Pbca", "share_of_atoms": 0.175, "formation_energy_eV_per_atom": -0.675}], "energy_above_that_mixture_meV_per_atom": 224}, "structure": {"cell": {"a": 9.292, "b": 8.905, "c": 8.837, "beta": 103.11}, "sites": [["C", "2a", 0.0353, 0, 0.3871], ["C", "2a", 0.0022, 0.7742, 0.7092], ["C", "2a", 0.0503, 0.7541, 0.2335], ["C", "2a", 0.053, 0.6241, 0.7003], ["C", "2a", 0.1273, 0.8985, 0.3017], ["C", "2a", 0.1165, 0.8525, 0.797], ["C", "2a", 0.1655, 0.6429, 0.201], ["C", "2a", 0.1825, 0.9898, 0.1791], ["C", "2a", 0.1963, 0.6211, 0.7861], ["C", "2a", 0.2561, 0.8629, 0.4354], ["C", "2a", 0.2699, 0.9859, 0.5456], ["C", "2a", 0.2835, 0.605, 0.3465], ["C", "2a", 0.3099, 0.5076, 0.826], ["C", "2a", 0.333, 0.7335, 0.4551], ["C", "2a", 0.4432, 0.5354, 0.9533], ["C", "2a", 0.465, 0.7055, 0.584], ["H", "2a", 0.0083, 0.2058, 0.6836], ["H", "2a", 0.0325, 0.2784, 0.8732], ["H", "2a", 0.0333, 0.4289, 0.5571], ["H", "2a", 0.1057, 0.3166, 0.3455], ["H", "2a", 0.0896, 0.025, 0.0865], ["H", "2a", 0.112, 0.5394, 0.1504], ["H", "2a", 0.1327, 0.9685, 0.831], ["H", "2a", 0.219, 0.69, 0.1137], ["H", "2a", 0.2415, 0.0907, 0.2296], ["H", "2a", 0.243, 0.5204, 0.4181], ["H", "2a", 0.2584, 0.9227, 0.1295], ["H", "2a", 0.3801, 0.5531, 0.3167], ["H", "2a", 0.3739, 0.1931, 0.7359], ["H", "2a", 0.4551, 0.4456, 0.0396], ["H", "2a", 0.4631, 0.7707, 0.6878], ["H", "2a", 0.4756, 0.5859, 0.6116], ["H", "2a", 0.4362, 0.2387, 0.456], ["H", "2a", 0.4385, 0.6432, 1.0093], ["H", "2a", 0.4571, 1.0318, 0.0924], ["O", "2a", 0.1466, 0.0709, 0.511], ["O", "2a", 0.2346, 0.7615, 0.8453], ["O", "2a", 0.3697, 0.0193, 0.6563], ["O", "2a", 0.4045, 0.2864, 0.7946], ["N", "2a", 0.2879, 0.3847, 0.7465]], "relaxed_in": "r²SCAN+rVV10", "before_relaxation": {"source": "a measured one from the Crystallography Open Database", "space_group": "P2_1", "cell": {"a": 9.316, "b": 8.996, "c": 9.458, "beta": 104.88}, "sites": [["C", "2a", 0.0228, 0, 0.3734], ["C", "2a", 0.0271, 0.7726, 0.7167], ["C", "2a", 0.0447, 0.7621, 0.2289], ["C", "2a", 0.0688, 0.6214, 0.7117], ["C", "2a", 0.1198, 0.9054, 0.2969], ["C", "2a", 0.1394, 0.843, 0.8072], ["C", "2a", 0.1638, 0.6547, 0.2037], ["C", "2a", 0.1766, 0.9999, 0.1894], ["C", "2a", 0.2075, 0.6103, 0.8003], ["C", "2a", 0.2454, 0.8685, 0.4268], ["C", "2a", 0.2558, 0.9915, 0.5297], ["C", "2a", 0.2763, 0.617, 0.3431], ["C", "2a", 0.3139, 0.4904, 0.8424], ["C", "2a", 0.3198, 0.7406, 0.4489], ["C", "2a", 0.4386, 0.5058, 0.9737], ["C", "2a", 0.4467, 0.7102, 0.578], ["H", "2a", 0.0084, 0.217, 0.7063], ["H", "2a", 0.0262, 0.284, 0.8634], ["H", "2a", 0.0411, 0.4341, 0.587], ["H", "2a", 0.0624, 0.3148, 0.334], ["H", "2a", 0.0951, 0.0263, 0.1083], ["H", "2a", 0.1163, 0.5641, 0.1594], ["H", "2a", 0.1405, 0.9436, 0.8302], ["H", "2a", 0.2137, 0.6995, 0.1361], ["H", "2a", 0.2217, 0.0886, 0.2374], ["H", "2a", 0.2372, 0.5368, 0.3907], ["H", "2a", 0.2487, 0.9446, 0.1546], ["H", "2a", 0.3649, 0.5801, 0.3188], ["H", "2a", 0.3725, 0.1947, 0.7535], ["H", "2a", 0.4066, 0.4777, 0.0587], ["H", "2a", 0.439, 0.7728, 0.658], ["H", "2a", 0.4444, 0.6078, 0.6062], ["H", "2a", 0.4616, 0.2303, 0.4468], ["H", "2a", 0.4717, 0.6073, 0.9833], ["H", "2a", 0.4812, 0.9426, 0.0352], ["O", "2a", 0.13, 0.072, 0.4938], ["O", "2a", 0.2523, 0.7467, 0.8613], ["O", "2a", 0.3541, 0.0253, 0.6344], ["O", "2a", 0.3949, 0.2682, 0.8059], ["N", "2a", 0.291, 0.3792, 0.7574]]}}, "measured": ["The calculation began from the structure of COD 7228337 (Guo et al., RSC Adv., 2017, doi:10.1039/C7RA03588H)."], "notes_on_the_results": {"notes": ["DFT reaches this structure both by itself and after a learned potential has taken the relaxation's first steps. No distortion of lower symmetry was looked for, except any that an order of spins or orbitals brings, so the crystal may be unstable against one.", "Its volume ends 7% smaller and its cell's c ends 7% shorter than in the measured structure from which it began. The calculation leaves out thermal and zero-point expansion.", "The strongest bonds, judged by their lengths, form separate C₁₆H₁₉O₄N groups, and the shortest contact between those is H–O at 1.70 Å. Between atoms other than H it is O–O at 2.66 Å.", "No moments survive from a start with parallel spins.", "The band gap is direct, at the zone-boundary point k = (0.5, 0, −0.5). Here k is in the reciprocal axes of the conventional cell."]}, "run_times": {"relaxation_and_ground_state": ["The learned potential PET-MAD, first guess at the structure, which DFT may not use (80 atoms): 85 s on 4 vCPUs (AMD EPYC).", "r²SCAN+rVV10 single point, 2 runs (80 atoms, 18 k-points, spin-polarised): 20 to 23 s each on 16 vCPUs (AMD EPYC).", "r²SCAN+rVV10 relaxation, 5 runs (80 atoms): from 10 s (18 k-points, 2 steps) to 53 s (18 k-points, 16 steps) on 16 vCPUs, summing to 3.6 min.", "r²SCAN+rVV10 single point with band energies, 3 runs (80 atoms, 18 k-points): from 17 s (bands at 10 k-points) to 49 s (bands at 47 k-points) on 16 vCPUs, summing to 87 s.", "Together these used 98 vCPU-minutes."]}}